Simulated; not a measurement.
{"formula": "YAu2Ga2", "space_group": "I4/mmm", "property": "Bader charges", "method": {"name": "r²SCAN, with Bader's analysis of the density", "program": "our DFT code", "known_error": "In our tests on over 100 crystals, our DFT code's and VASP's mean charges of an element differed by 0.01 e in the median, and by about 0.3 e at most, in perchlorates, where our DFT code's match a calculation with all the electrons."}, "notes": ["A Bader charge is not an oxidation state: in a salt it's usually smaller, and in an alloy it also counts how the atoms share the space.", "Our own script averages the atoms' charges, and gives any maximum of the density on a bond between two like atoms of a non-metal or metalloid to those atoms.", "Electrons between the atoms, as in an electride, count as an atom's unless the density has a maximum there.", "The values leave out spin–orbit coupling."], "structure": {"cell": {"a": 4.39, "c": 10.156}, "sites": [["Y", "2a", 0, 0, 0], ["Au", "4d", 0, 0.5, 0.25], ["Ga", "4e", 0, 0, 0.3819]], "relaxed_in": "r²SCAN", "starting_structure": "a calculated one from the Open Quantum Materials Database"}, "values": {"mean_charges_e": {"Y": 1.79, "Au": -0.99, "Ga": 0.1}, "mean_basin_volumes_Å3": {"Y": 16.9, "Au": 23.9, "Ga": 16.6}}, "ground_state": {"method": "r²SCAN", "program": "our DFT code", "energy_above_hull_meV_per_atom": 29, "magnetic_order": "none"}, "notes_on_the_results": {"notes": ["The remaining notes are on the crystal's structure and ground state.", "The crystal lies 29 meV per atom above another structure of this formula, one from OQMD in space group P4/nmm."]}, "run_times": {"this_property": ["Our DFT code, r²SCAN single point with Bader charges (5 atoms, 864 k-points): 27 s on 4 vCPUs (Intel Xeon)."]}}